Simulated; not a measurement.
{"formula": "CsAgHfTe3", "space_group": "P2_1/m", "property": "point defect", "of": {"defect": "Cs vacancy"}, "method": {"name": "HSE06 supercell at one k-point, with the atoms held where r²SCAN+rVV10 left them after a search in PBEsol, and corrected for its size", "program": "VASP 6.6.1, with our DFT code for the band gap and the permittivities, and pydefect 0.10.1 for the correction"}, "notes": ["Charges from +1 to −1 were calculated, in a supercell of 48 atoms whose images lie 11.3 Å apart. There, at one mean-value k-point, away from Γ, VASP relaxed five defect structures with PBEsol, and then, with r²SCAN+rVV10, the best at each charge that the defect held. A relaxation stops, often at its first step in the second functional, once it is predicted to gain under 4 meV more in the first or 8 meV in the second, and that gain is counted. One that runs out of steps may have up to 50 meV left. The size correction (after Kumagai and Oba) uses a static permittivity of 8 to 24 by axis, from our DFT code's perturbation theory with r²SCAN. That functional gives this crystal a direct gap of only 0.49 eV, so the permittivity is a rough one, from a coarse k-mesh that avoids the points of high symmetry.", "A shallow level's depth isn't the hybrid's own, since the model takes its mass and permittivity from the study in r²SCAN.", "The remaining notes are on the crystal's structure and ground state.", "r²SCAN+rVV10 puts Cu's and Ag's filled d levels too high, so such a compound's gap is typically 0.6 to 1.1 eV too narrow, and can close.", "With spin–orbit coupling a gap in r²SCAN+rVV10 is usually too narrow, so it needn't be nearer the real one than the gap without."], "caution": "Some of these results are doubtful; see the notes after them.", "values": {"host_band_gap_eV": 0.77, "stable_charges": [0, -1], "transition_levels": [{"charges": "0/-1", "above_valence_band_eV": 0.03, "below_conduction_band_eV": 0.74, "kind": "shallow acceptor"}]}, "structure": {"cell": {"a": 9.495, "b": 4.231, "c": 10.968, "beta": 113.51}, "sites": [["Cs", "2e", 0.2496, 0.25, 0.2774], ["Ag", "2e", 0.0723, 0.25, 0.6004], ["Hf", "2e", 0.6935, 0.25, 0.1632], ["Te", "2e", 0.1119, 0.25, 0.8663], ["Te", "2e", 0.5338, 0.25, 0.8705], ["Te", "2e", 0.7472, 0.25, 0.4348]], "relaxed_in": "r²SCAN+rVV10", "starting_structure": "a calculated one, made by putting other elements into a structure from the Materials Project or the Crystallography Open Database and relaxing it with the learned potential PET-OMat"}, "ground_state": {"method": "r²SCAN+rVV10", "program": "our DFT code", "energy_above_hull_meV_per_atom": 0, "magnetic_order": "none"}, "notes_on_the_results": {"notes": ["VASP then ran HSE06 on two of the defect's structures and on the perfect cell, with the atoms held. Those are the states that were stable in r²SCAN or might become so, and the hybrid hasn't tested any other charge. The valence-band top is the perfect cell's highest level, moved by r²SCAN's step from its k-point to the true top, and the gap of 0.8 eV is HSE06's by our DFT code. These values leave out spin–orbit coupling, which narrows the ground state's gap by 0.13 eV.", "As the Fermi level rises through the gap, the defect's charge goes from 0 to −1. (0/−1) is shallow: no deeper state of its hole was found, and a hydrogen-like model with a calculated band mass of 0.41 free-electron masses binds it by roughly 0.031 eV. No positive state was found to be stable in the gap.", "Counting from the valence-band top, the study from r²SCAN+rVV10's energies, in the same gap, has (0/−1) shallow, about 0.031 eV from the valence-band top by a hydrogen-like model.", "At a charge of −1, its 8 nearest Te (at first 3.74 to 4.34 Å away) move by under 0.05 Å on average, its 2 nearest Cs (at first 4.23 Å away) move about 0.2 Å inwards, and its 3 nearest Ag (at first 4.35 to 4.49 Å away) move about 0.05 Å outwards.", "In HSE06 some of the charge is in a band at a charge of 0, so that state is left out.", "These further numbers aren't settled. A state at a charge of 0 isn't counted, since some of the charge is in a band. If it is counted, then by HSE06's own states, at 0 and −1, (0/−1) lies 0.13 eV inside the valence band. The energy of so spread a hole depends on the cell. At its one k-point, the perfect crystal's highest filled level lies 0.41 eV below the valence-band top, and the hole gains up to 0.08 eV by exchange with itself."], "on_the_method": {"known_error": "This sort of defect wasn't checked systematically, but donors' levels deeper than 0.1 eV were 0.3 eV from measured ones on average, and anion vacancies' 0.5 eV."}}, "run_times": {"this_property": ["Our DFT code, r²SCAN single point (12 atoms, 24 k-points): 13 s on 4 vCPUs (Intel Xeon).", "Our DFT code, r²SCAN single point (12 atoms, 120 k-points): 12 s on 16 vCPUs (Intel Xeon).", "Our DFT code, r²SCAN single point with band energies (12 atoms, 60 k-points, bands at 118 k-points): 37 s on 16 vCPUs (Intel Xeon).", "Our DFT code, r²SCAN single point with band energies, 2 runs (12 atoms): 26 s (48 k-points, bands at 4 k-points) and 41 s (60 k-points, bands at 21 k-points) on 4 vCPUs (Intel Xeon).", "Our DFT code, HSE06 single point, 2 runs (12 atoms, 48 k-points): 2.1 to 2.3 min each on 32 vCPUs (Intel Xeon).", "Our DFT code, r²SCAN DFPT permittivity and Born charges with their ground state (12 atoms, 30 k-points): 3.0 min on 16 vCPUs (AMD EPYC).", "Our DFT code, r²SCAN DFPT Γ-point phonons with their ground state (12 atoms, 30 k-points): 29 min on 16 vCPUs (Intel Xeon).", "pydefect, finite-size charge corrections, 5 runs: 2 to 3 s each on 4 vCPUs (Intel Xeon), summing to 11 s.", "Its runs, timed or not, include those on the perfect crystal, and the semilocal search for the defect's structures."]}}